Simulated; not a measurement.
{"formula": "CoPd2Cu", "space_group": "P4/mmm", "property": "magnetic ground state among collinear orders", "method": {"name": "r²SCAN", "program": "dft", "known_error": "On metals of V to Ni other than oxides and halides in our tests, it told rightly whether a magnet has a net moment or is an antiferromagnet in 82 of 96, made strong magnets' net moments 14% too large on average, and gave moments to 13 of 22 that have no magnetic order. Its competing phases and elements may have used any of our builds. Put on one zero, their energies agreed within 0.13 meV per atom in nine of ten, but about one magnetic run in fifty ended in another state."}, "notes": ["The moments are spins alone, and a site's is that within a sphere whose radius is about 0.4 of its atom's shortest bond.", "Moments that are too large can reverse the polarisation's sign, as they do in iron.", "r²SCAN puts the magnetic metals Cr, Fe and Co too low in energy beside many of their compounds, so one that has been made can seem unstable, most of all where that element is among its competing phases.", "In our tests r²SCAN made most magnetic metals' net moments too large, a few by over half. A weak moment can be several times too large, and even a large one may not be real."], "caution": "Some of these results are doubtful; see the notes after them.", "structure": {"cell": {"a": 2.712, "c": 7.18}, "sites": [["Co", "1a", 0, 0, 0], ["Pd", "2h", 0.5, 0.5, 0.2482], ["Cu", "1b", 0, 0, 0.5]], "relaxed_in": "r²SCAN", "starting_structure": "a calculated one from the Alexandria database"}, "values": {"magnetic_order": "ferromagnetic", "kind_of_order_is_decided_in_this_method": true, "net_moment_μB_per_formula_unit": 2.57, "magnetisation_T": 0.57, "site_moments_μB": {"Co": 2.23, "Pd": 0.25}, "spin_polarisation_at_fermi_level_percent": -62, "list_of_orders": [{"order": "parallel spins", "energy_meV_per_magnetic_atom": 0}, {"order": "spins opposed in none of the Co–Co pairs at 2.71 Å, none at 3.84 Å and half at 7.17 Å", "energy_meV_per_magnetic_atom": 14.9}, {"order": "spins opposed in none of the Co–Co pairs at 2.71 Å, none at 3.84 Å and all at 7.17 Å", "energy_meV_per_magnetic_atom": 21}, {"order": "spins opposed in 1/4 of the Co–Co pairs at 2.71 Å, half at 3.84 Å and none at 7.17 Å", "energy_meV_per_magnetic_atom": 79}, {"order": "spins opposed in all of the Co–Co pairs at 2.71 Å, none at 3.84 Å and none at 7.17 Å", "energy_meV_per_magnetic_atom": 89}]}, "ground_state": {"method": "r²SCAN", "program": "dft", "energy_above_hull_meV_per_atom": 44}, "notes_on_the_results": {"notes": ["By their coarse meshes of k-points, the list's energies can be several meV off.", "The polarisation is averaged over about 0.1 eV, and is negative since it favours the minority spin.", "Another structure of this formula, one built by analogy with a form of MnPd₂Cu, in space group Fm-3m, lies 28 meV per atom below the crystal.", "This is the lowest state found from 11 collinear starts. The list's distances and energies, per Co, are from rougher runs with fewer k-points, on the structure relaxed from parallel spins. With the two compared states relaxed and with the full k-points, the best other state of short period (spins opposed in none of the pairs at 2.71 Å, none at 3.84 Å and all at 7.17 Å) lies 16.3 meV per Co higher. An order that turns over less often, as with two layers up and two down, or unevenly, as with one spin in four, lies closer to parallel spins, at +10.0 meV per Co with the full k-points, but isn't counted as the best other state. The list leaves out further states, from +87 up."]}}